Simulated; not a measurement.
{"material": "amorphous Hf₀.₈La₀.₂O₁.₉ on Si₃Ge", "family": "amorphous insulators on silicon, germanium and other cubic channels", "design": {"channel": "Si3Ge", "host": "Hf", "guest": "La", "share": 0.2, "nitrogen": 0}, "what": "one periodic stack of amorphous Hf₀.₈La₀.₂O₁.₉ and Si₃Ge(001), with two interfaces", "formula": "Hf32La8Ge24O92Si64", "method": "A stack is periodic, with two abrupt interfaces on Si₃Ge(001), and has no native oxide, interlayer, hydrogen or fixed charge. The insulator has just enough extra anions to take the electrons of the faces' cut bonds. The channel is an unstrained, ordered cell of eight atoms, and not a random alloy. The insulator was melted and quenched between the faces by the learned potential PET-MAD, with every mass set to 25 u, under restraints that keep the channel whole, its back bonds free of anions, the anions apart and the film unpolarised. Then r²SCAN relaxed it for up to about eight steps at one k-point, with the channel's inner planes held, and lined up the two sides by the potentials at their atoms. The insulator's edges are medians over 6 cells of the glass alone, which PET-MAD quenched and r²SCAN relaxed. They are from PBE0 with 1/ε∞ of exact exchange, in one snapshot of PET-MAD's zero-point and 300 K vibrations. The channel's edges are HSE06's at r²SCAN's lattice, with the valence edge raised as spin–orbit coupling raises r²SCAN's. The code is our DFT code, but for the channel's lattice and spin–orbit shift and the glass's ε∞, which are VASP's.", "check_against_measurements": {"summary": "This method failed its check, against internal photoemission from one group on 12 channels and photoemission from seven groups on silicon. Between channels, a change in the insulator's conduction edge over the channel's valence edge was 0.68 eV off (root mean square), where 0.5 was allowed and predicting no change gives 0.70. A change of insulator was 0.69 eV off for electrons, against 0.64, and 0.87 for holes, against 0.92. Without silica, both were about twice as far off as predicting no change. Against internal photoemission, the conduction edges of insulators other than silica lay 0.5 eV too low on silicon, on average, and 0.5 eV too high on germanium. Barriers for holes were 0.7 eV too high on average, and Al₂O₃'s and HfO₂'s on silicon 0.9 to 2.3 eV too high. Nine of the alloy channels weren't compared, SiGe among them. The channel's gap, which the barrier for electrons subtracts, is unchecked, as are the density, the permittivity and the bonds.", "properties": {}}, "caveats": ["The potential feels no long-range field, and it sets where the ions near the interface end up, and so the interface's dipole. Melting eight pairs again in r²SCAN moved their mean barriers by up to 0.7 eV, and the standard errors leave that out.", "A stack has a gap if r²SCAN gives it over 0.3 eV at its one k-point. The others are averaged in, and the mean is unsound if they are the majority.", "By our own rule, a cell is partly crystallised if its cations' strongest Bragg peak is over half a perfect crystal's. Glassy ones have 0.15 to 0.4 of it, and some lie between.", "The hybrid's gaps of these glasses can miss those of real films by about 2 eV either way. Silica's is 9.9 eV against a measured 8.9 (Afanas'ev and Stesmans, 2000)."], "against_photoemission": "This very pair wasn't compared. In the check's HfO₂ on Si, the insulator's conduction edge over the channel's valence edge is 0.65 eV below the median of 3 series of measurements (whose values span 0.1 eV), and the barrier for holes is 1.12 eV above the median of 6 series of measurements (whose values span 0.6 eV). In the check's Hf₀.₉Si₀.₁O₂ on Si, the insulator's conduction edge over the channel's valence edge is 0.25 eV below one group's measured value, and the barrier for holes is 0.63 eV above one group's measured value. This design may miss by another amount.", "this_stack": {"electron_barrier_ev": 1.779, "hole_barrier_ev": 3.527, "r2scan_gap_at_one_k_point_ev": 0.641}, "mean_of_all_stacks": {"electron_barrier_ev": 1.893, "hole_barrier_ev": 3.417, "percent_with_a_gap": 90.0}, "partly_crystallised": false, "strongest_bragg_peak_of_the_cations": 0.247, "mean_atom_of_the_channel_faces": {"bonds_to_insulator_anions": 2.125, "bonds_to_insulator_cations": 0.0, "bonds_along_the_face": 0.0, "share_with_under_four_bonds": 0.0}, "largest_force_left_ev_angstrom": 0.039, "quench_ps": 13.8, "structure_from_learned_potential": {"lattice_angstrom": [[10.99, 0.0, 0.0], [0.0, 10.99, 0.0], [0.0, 0.0, 30.912]], "sites_fractional": [["Si", 0.0092, 0.0349, 0.4492], ["Si", 0.2259, 0.2232, 0.4465], ["Si", 0.9976, 0.4753, 0.4477], ["Si", 0.2842, 0.759, 0.449], ["Si", 0.4566, 0.9875, 0.4708], ["Si", 0.7843, 0.2759, 0.4483], ["Si", 0.5143, 0.5305, 0.4443], ["Si", 0.7249, 0.7251, 0.4433], ["Ge", 0.1275, 0.3667, 0.3995], ["Si", 0.3805, 0.1127, 0.4083], ["Ge", 0.1245, 0.8751, 0.4098], ["Si", 0.3845, 0.6365, 0.3969], ["Ge", 0.6254, 0.3739, 0.4063], ["Si", 0.8809, 0.1356, 0.3995], ["Ge", 0.6138, 0.8808, 0.4037], ["Si", 0.8803, 0.6203, 0.4043], ["Si", 0.0006, 0.2519, 0.3533], ["Ge", 0.2507, 0.9978, 0.359], ["Si", 0.0016, 0.7507, 0.3596], ["Ge", 0.2534, 0.5031, 0.3561], ["Si", 0.4984, 0.2449, 0.3602], ["Ge", 0.7502, 0.0002, 0.3575], ["Si", 0.5072, 0.7568, 0.3535], ["Ge", 0.7521, 0.4988, 0.3572], ["Si", 0.1236, 0.1264, 0.3111], ["Si", 0.3764, 0.3736, 0.3111], ["Si", 0.1236, 0.6264, 0.3111], ["Si", 0.3764, 0.8736, 0.3111], ["Si", 0.6236, 0.1264, 0.3111], ["Si", 0.8764, 0.3736, 0.3111], ["Si", 0.6236, 0.6264, 0.3111], ["Si", 0.8764, 0.8736, 0.3111], ["Si", 0.9986, 0.0014, 0.2676], ["Si", 0.2514, 0.2486, 0.2676], ["Si", 0.9986, 0.5014, 0.2676], ["Si", 0.2514, 0.7486, 0.2676], ["Si", 0.4986, 0.0014, 0.2676], ["Si", 0.7514, 0.2486, 0.2676], ["Si", 0.4986, 0.5014, 0.2676], ["Si", 0.7514, 0.7486, 0.2676], ["Ge", 0.1236, 0.3736, 0.2232], ["Si", 0.3764, 0.1264, 0.2232], ["Ge", 0.1236, 0.8736, 0.2232], ["Si", 0.3764, 0.6264, 0.2232], ["Ge", 0.6236, 0.3736, 0.2232], ["Si", 0.8764, 0.1264, 0.2232], ["Ge", 0.6236, 0.8736, 0.2232], ["Si", 0.8764, 0.6264, 0.2232], ["Si", 0.9986, 0.2486, 0.1778], ["Ge", 0.2514, 0.0014, 0.1778], ["Si", 0.9986, 0.7486, 0.1778], ["Ge", 0.2514, 0.5014, 0.1778], ["Si", 0.4986, 0.2486, 0.1778], ["Ge", 0.7514, 0.0014, 0.1778], ["Si", 0.4986, 0.7486, 0.1778], ["Ge", 0.7514, 0.5014, 0.1778], ["Si", 0.1236, 0.1264, 0.1333], ["Si", 0.3764, 0.3736, 0.1333], ["Si", 0.1236, 0.6264, 0.1333], ["Si", 0.3764, 0.8736, 0.1333], ["Si", 0.6236, 0.1264, 0.1333], ["Si", 0.8764, 0.3736, 0.1333], ["Si", 0.6236, 0.6264, 0.1333], ["Si", 0.8764, 0.8736, 0.1333], ["Si", 0.0048, 0.9918, 0.0908], ["Si", 0.245, 0.2544, 0.0918], ["Si", 0.999, 0.504, 0.0869], ["Si", 0.2473, 0.7525, 0.0873], ["Si", 0.4995, 0.9995, 0.0901], ["Si", 0.7518, 0.2471, 0.0894], ["Si", 0.5005, 0.4985, 0.0888], ["Si", 0.7607, 0.7412, 0.0909], ["Ge", 0.1211, 0.371, 0.0432], ["Si", 0.3618, 0.1242, 0.0505], ["Ge", 0.1009, 0.8564, 0.0402], ["Si", 0.3747, 0.6241, 0.0448], ["Ge", 0.6248, 0.3662, 0.0437], ["Si", 0.8798, 0.1167, 0.0493], ["Ge", 0.629, 0.8619, 0.05], ["Si", 0.8827, 0.632, 0.0395], ["Si", 0.0031, 0.2273, 0.0036], ["Ge", 0.2163, 0.0216, 0.0024], ["Si", 0.9475, 0.7598, 0.977], ["Ge", 0.269, 0.4798, 0.997], ["Si", 0.4693, 0.2559, 0.007], ["Ge", 0.7687, 0.9753, 0.0029], ["Si", 0.5242, 0.7253, 0.005], ["Ge", 0.7349, 0.512, 0.9961], ["Hf", 0.5942, 0.0981, 0.7167], ["La", 0.3356, 0.2867, 0.7845], ["Hf", 0.0005, 0.7315, 0.8166], ["O", 0.6116, 0.6183, 0.9878], ["O", 0.0707, 0.4873, 0.4953], ["O", 0.2704, 0.3838, 0.5658], ["O", 0.0649, 0.9321, 0.6768], ["O", 0.7269, 0.6009, 0.8285], ["O", 0.2734, 0.8212, 0.6523], ["O", 0.6613, 0.2395, 0.895], ["O", 0.8054, 0.9293, 0.6551], ["O", 0.7548, 0.217, 0.4959], ["O", 0.9756, 0.4557, 0.6946], ["Hf", 0.1438, 0.1843, 0.9037], ["Hf", 0.7491, 0.0394, 0.5156], ["Hf", 0.4763, 0.6292, 0.8825], ["Hf", 0.488, 0.9871, 0.9452], ["O", 0.3933, 0.8462, 0.4736], ["O", 0.6913, 0.7291, 0.5894], ["O", 0.1506, 0.2543, 0.8392], ["La", 0.7107, 0.8407, 0.8026], ["O", 0.7115, 0.279, 0.7996], ["Hf", 0.6373, 0.2326, 0.6164], ["O", 0.7614, 0.446, 0.7376], ["Hf", 0.8342, 0.2965, 0.9147], ["O", 0.5768, 0.0718, 0.6475], ["O", 0.3011, 0.4049, 0.6572], ["O", 0.0553, 0.4776, 0.6], ["Hf", 0.6103, 0.3972, 0.7059], ["O", 0.9857, 0.0771, 0.7305], ["O", 0.9167, 0.0122, 0.4896], ["O", 0.2016, 0.182, 0.7437], ["O", 0.8913, 0.284, 0.9762], ["O", 0.5947, 0.9735, 0.4928], ["Hf", 0.7012, 0.5359, 0.6067], ["Hf", 0.1144, 0.4182, 0.6548], ["La", 0.0961, 0.0566, 0.7975], ["O", 0.119, 0.1291, 0.4664], ["O", 0.79, 0.7692, 0.4882], ["O", 0.4579, 0.9729, 0.8852], ["O", 0.5361, 0.056, 0.7838], ["Hf", 0.2935, 0.6259, 0.794], ["O", 0.8441, 0.6951, 0.9479], ["O", 0.5661, 0.8363, 0.6619], ["O", 0.4677, 0.2528, 0.8457], ["O", 0.2168, 0.5253, 0.9459], ["Hf", 0.5996, 0.7158, 0.7057], ["O", 0.958, 0.3559, 0.793], ["O", 0.189, 0.5328, 0.8413], ["O", 0.3027, 0.0223, 0.8136], ["O", 0.3065, 0.9973, 0.9558], ["Hf", 0.414, 0.4552, 0.6016], ["La", 0.9295, 0.3849, 0.5485], ["O", 0.0151, 0.76, 0.5643], ["O", 0.7289, 0.5905, 0.6702], ["O", 0.8976, 0.9055, 0.9719], ["O", 0.3284, 0.5992, 0.5619], ["O", 0.3344, 0.7167, 0.731], ["O", 0.5754, 0.4094, 0.6427], ["O", 0.7624, 0.4687, 0.94], ["O", 0.8848, 0.3826, 0.4655], ["O", 0.1073, 0.1446, 0.9757], ["La", 0.9028, 0.2642, 0.7211], ["O", 0.4835, 0.8191, 0.9677], ["O", 0.1706, 0.6033, 0.6739], ["O", 0.9167, 0.5927, 0.7797], ["O", 0.0697, 0.2401, 0.6648], ["O", 0.2426, 0.6659, 0.4868], ["O", 0.3579, 0.7976, 0.8159], ["La", 0.4994, 0.7195, 0.5399], ["La", 0.1689, 0.6938, 0.6002], ["O", 0.511, 0.1761, 0.9635], ["O", 0.9875, 0.5998, 0.8722], ["O", 0.0749, 0.7429, 0.9513], ["Hf", 0.1577, 0.0875, 0.6889], ["O", 0.4883, 0.473, 0.9114], ["O", 0.3823, 0.0636, 0.507], ["O", 0.7632, 0.7538, 0.7311], ["O", 0.6147, 0.6323, 0.4645], ["O", 0.7436, 0.0147, 0.7373], ["O", 0.4306, 0.6059, 0.6415], ["O", 0.9048, 0.1188, 0.9023], ["O", 0.6892, 0.9913, 0.95], ["O", 0.2814, 0.0782, 0.6379], ["O", 0.706, 0.2389, 0.6842], ["O", 0.545, 0.8103, 0.7575], ["O", 0.8472, 0.421, 0.8654], ["Hf", 0.7938, 0.617, 0.8921], ["O", 0.7728, 0.3576, 0.5999], ["Hf", 0.8927, 0.9166, 0.7104], ["O", 0.5589, 0.5278, 0.5682], ["O", 0.8611, 0.8078, 0.8662], ["Hf", 0.392, 0.9229, 0.7671], ["Hf", 0.475, 0.2985, 0.9087], ["O", 0.9799, 0.7408, 0.7014], ["Hf", 0.2627, 0.4875, 0.5097], ["O", 0.2643, 0.3025, 0.4892], ["Hf", 0.1617, 0.7857, 0.7073], ["Hf", 0.8478, 0.7434, 0.5479], ["Hf", 0.4068, 0.9415, 0.6449], ["Hf", 0.8763, 0.6001, 0.7154], ["O", 0.5107, 0.2673, 0.7329], ["O", 0.6939, 0.1033, 0.5753], ["O", 0.5209, 0.5496, 0.7224], ["O", 0.2909, 0.4775, 0.7538], ["Hf", 0.8213, 0.9609, 0.902], ["O", 0.1338, 0.7914, 0.8567], ["O", 0.7155, 0.0095, 0.8532], ["O", 0.3258, 0.7282, 0.8992], ["O", 0.4426, 0.5681, 0.8249], ["O", 0.7954, 0.9143, 0.5609], ["O", 0.4334, 0.4969, 0.4868], ["La", 0.312, 0.1758, 0.5588], ["Hf", 0.6199, 0.1595, 0.8318], ["Hf", 0.0469, 0.4112, 0.8463], ["O", 0.9345, 0.8757, 0.7835], ["O", 0.0264, 0.3313, 0.9051], ["Hf", 0.291, 0.9036, 0.8656], ["O", 0.1335, 0.714, 0.7721], ["O", 0.305, 0.2421, 0.9133], ["Hf", 0.1549, 0.6501, 0.9038], ["O", 0.3869, 0.3647, 0.9856], ["O", 0.2183, 0.9406, 0.7387], ["O", 0.8312, 0.5589, 0.5591], ["O", 0.6324, 0.7086, 0.893], ["O", 0.1492, 0.0212, 0.8778], ["Hf", 0.7925, 0.4496, 0.803], ["O", 0.4779, 0.2707, 0.5881], ["Hf", 0.344, 0.5588, 0.6949], ["O", 0.4358, 0.0022, 0.7085], ["O", 0.4846, 0.8997, 0.587], ["Hf", 0.6749, 0.9237, 0.6123]]}, "structure_after_r2scan": {"lattice_angstrom": [[10.99, 0.0, 0.0], [0.0, 10.99, 0.0], [0.0, 0.0, 30.912]], "sites_fractional": [["Si", 0.9993, 0.0408, 0.4469], ["Si", 0.2175, 0.2293, 0.445], ["Si", 0.9896, 0.4789, 0.4448], ["Si", 0.2773, 0.7647, 0.4447], ["Si", 0.4427, 0.9968, 0.4689], ["Si", 0.7769, 0.28, 0.4448], ["Si", 0.5075, 0.5374, 0.4419], ["Si", 0.7198, 0.7308, 0.4419], ["Ge", 0.123, 0.3724, 0.398], ["Si", 0.3737, 0.1198, 0.4081], ["Ge", 0.117, 0.8799, 0.409], ["Si", 0.3815, 0.6429, 0.3943], ["Ge", 0.618, 0.3784, 0.4052], ["Si", 0.8745, 0.1391, 0.3972], ["Ge", 0.6096, 0.8866, 0.4036], ["Si", 0.8762, 0.6263, 0.404], ["Si", 0.9999, 0.2523, 0.3524], ["Ge", 0.2494, 0.9995, 0.3587], ["Si", 0.0004, 0.7515, 0.3586], ["Ge", 0.2538, 0.5046, 0.3551], ["Si", 0.4963, 0.2452, 0.3593], ["Ge", 0.749, 0.999, 0.3562], ["Si", 0.5102, 0.7591, 0.3524], ["Ge", 0.7513, 0.4999, 0.3569], ["Si", 0.1236, 0.1264, 0.3111], ["Si", 0.3764, 0.3736, 0.3111], ["Si", 0.1236, 0.6264, 0.3111], ["Si", 0.3764, 0.8736, 0.3111], ["Si", 0.6236, 0.1264, 0.3111], ["Si", 0.8764, 0.3736, 0.3111], ["Si", 0.6236, 0.6264, 0.3111], ["Si", 0.8764, 0.8736, 0.3111], ["Si", 0.9986, 0.0014, 0.2676], ["Si", 0.2514, 0.2486, 0.2676], ["Si", 0.9986, 0.5014, 0.2676], ["Si", 0.2514, 0.7486, 0.2676], ["Si", 0.4986, 0.0014, 0.2676], ["Si", 0.7514, 0.2486, 0.2676], ["Si", 0.4986, 0.5014, 0.2676], ["Si", 0.7514, 0.7486, 0.2676], ["Ge", 0.1236, 0.3736, 0.2232], ["Si", 0.3764, 0.1264, 0.2232], ["Ge", 0.1236, 0.8736, 0.2232], ["Si", 0.3764, 0.6264, 0.2232], ["Ge", 0.6236, 0.3736, 0.2232], ["Si", 0.8764, 0.1264, 0.2232], ["Ge", 0.6236, 0.8736, 0.2232], ["Si", 0.8764, 0.6264, 0.2232], ["Si", 0.9986, 0.2486, 0.1778], ["Ge", 0.2514, 0.0014, 0.1778], ["Si", 0.9986, 0.7486, 0.1778], ["Ge", 0.2514, 0.5014, 0.1778], ["Si", 0.4986, 0.2486, 0.1778], ["Ge", 0.7514, 0.0014, 0.1778], ["Si", 0.4986, 0.7486, 0.1778], ["Ge", 0.7514, 0.5014, 0.1778], ["Si", 0.1236, 0.1264, 0.1333], ["Si", 0.3764, 0.3736, 0.1333], ["Si", 0.1236, 0.6264, 0.1333], ["Si", 0.3764, 0.8736, 0.1333], ["Si", 0.6236, 0.1264, 0.1333], ["Si", 0.8764, 0.3736, 0.1333], ["Si", 0.6236, 0.6264, 0.1333], ["Si", 0.8764, 0.8736, 0.1333], ["Si", 0.0046, 0.9912, 0.0908], ["Si", 0.2438, 0.2561, 0.0911], ["Si", 0.9984, 0.5054, 0.0863], ["Si", 0.2471, 0.753, 0.0872], ["Si", 0.4981, 0.0004, 0.0896], ["Si", 0.7517, 0.2474, 0.0894], ["Si", 0.5008, 0.4978, 0.0884], ["Si", 0.7565, 0.7444, 0.09], ["Ge", 0.1217, 0.3745, 0.041], ["Si", 0.3612, 0.1252, 0.0496], ["Ge", 0.1007, 0.8574, 0.039], ["Si", 0.3756, 0.6254, 0.0445], ["Ge", 0.6227, 0.3629, 0.0424], ["Si", 0.8796, 0.1165, 0.0495], ["Ge", 0.6254, 0.8661, 0.047], ["Si", 0.8778, 0.6331, 0.0389], ["Si", 0.004, 0.2252, 0.0036], ["Ge", 0.2166, 0.0222, 0.0023], ["Si", 0.9424, 0.7609, 0.9783], ["Ge", 0.2751, 0.4825, 0.9953], ["Si", 0.4677, 0.2538, 0.0052], ["Ge", 0.7673, 0.9788, 0.0014], ["Si", 0.5229, 0.7244, 0.0028], ["Ge", 0.7298, 0.5118, 0.9965], ["Hf", 0.5825, 0.1239, 0.7138], ["La", 0.3382, 0.2878, 0.7855], ["Hf", 0.9889, 0.748, 0.8152], ["O", 0.6059, 0.6154, 0.9829], ["O", 0.0601, 0.4931, 0.4925], ["O", 0.2609, 0.3962, 0.5637], ["O", 0.0502, 0.9429, 0.6785], ["O", 0.7108, 0.5802, 0.8343], ["O", 0.2584, 0.8352, 0.6535], ["O", 0.6622, 0.2398, 0.8937], ["O", 0.7937, 0.9279, 0.6562], ["O", 0.7433, 0.2218, 0.4921], ["O", 0.9572, 0.4682, 0.6952], ["Hf", 0.1511, 0.1915, 0.9045], ["Hf", 0.7372, 0.0488, 0.5141], ["Hf", 0.4732, 0.6519, 0.8974], ["Hf", 0.4831, 0.9821, 0.9441], ["O", 0.3829, 0.8527, 0.4703], ["O", 0.6811, 0.7455, 0.5886], ["O", 0.1542, 0.2658, 0.8393], ["La", 0.6495, 0.785, 0.8181], ["O", 0.7246, 0.2695, 0.7982], ["Hf", 0.6262, 0.2493, 0.6135], ["O", 0.7479, 0.4569, 0.7401], ["Hf", 0.8363, 0.2898, 0.914], ["O", 0.5691, 0.0879, 0.6457], ["O", 0.2856, 0.4168, 0.6572], ["O", 0.0462, 0.4871, 0.6009], ["Hf", 0.6038, 0.4227, 0.7025], ["O", 0.9811, 0.0941, 0.7303], ["O", 0.9056, 0.0167, 0.4871], ["O", 0.2014, 0.1956, 0.7413], ["O", 0.8926, 0.2761, 0.9745], ["O", 0.5794, 0.9846, 0.4926], ["Hf", 0.6885, 0.555, 0.6052], ["Hf", 0.0988, 0.4297, 0.6566], ["La", 0.0877, 0.0767, 0.7971], ["O", 0.1089, 0.1352, 0.4632], ["O", 0.7784, 0.7782, 0.488], ["O", 0.4536, 0.9693, 0.8843], ["O", 0.5213, 0.0886, 0.7796], ["Hf", 0.2921, 0.6435, 0.7971], ["O", 0.8392, 0.6997, 0.9466], ["O", 0.5526, 0.8499, 0.6608], ["O", 0.4771, 0.2636, 0.8444], ["O", 0.2322, 0.535, 0.9433], ["Hf", 0.5891, 0.7397, 0.7073], ["O", 0.963, 0.3689, 0.7923], ["O", 0.1938, 0.5424, 0.8434], ["O", 0.2971, 0.0509, 0.8141], ["O", 0.3023, 0.9943, 0.9541], ["Hf", 0.3993, 0.471, 0.6006], ["La", 0.917, 0.4023, 0.5474], ["O", 0.009, 0.7707, 0.5636], ["O", 0.7177, 0.6026, 0.6706], ["O", 0.8929, 0.907, 0.9709], ["O", 0.3147, 0.6145, 0.5584], ["O", 0.3219, 0.727, 0.7305], ["O", 0.562, 0.4307, 0.6396], ["O", 0.7636, 0.4658, 0.9405], ["O", 0.8774, 0.3856, 0.462], ["O", 0.1084, 0.1457, 0.9743], ["La", 0.8834, 0.2699, 0.72], ["O", 0.4793, 0.801, 0.9599], ["O", 0.1563, 0.6137, 0.6766], ["O", 0.8973, 0.6068, 0.783], ["O", 0.0551, 0.2508, 0.6643], ["O", 0.2312, 0.6679, 0.4803], ["O", 0.3307, 0.8266, 0.8115], ["La", 0.4888, 0.7384, 0.5389], ["La", 0.1604, 0.7017, 0.6018], ["O", 0.5103, 0.1726, 0.9621], ["O", 0.9847, 0.5994, 0.874], ["O", 0.0677, 0.7412, 0.9515], ["Hf", 0.1458, 0.1005, 0.6885], ["O", 0.4917, 0.4785, 0.9075], ["O", 0.3619, 0.0667, 0.5054], ["O", 0.748, 0.7654, 0.7362], ["O", 0.6102, 0.6362, 0.4616], ["O", 0.7418, 0.056, 0.7295], ["O", 0.4029, 0.6196, 0.6402], ["O", 0.8872, 0.1131, 0.8967], ["O", 0.6819, 0.9882, 0.9485], ["O", 0.2666, 0.0885, 0.6357], ["O", 0.6947, 0.2642, 0.6795], ["O", 0.5274, 0.8334, 0.758], ["O", 0.8524, 0.4157, 0.8658], ["Hf", 0.7987, 0.6064, 0.8943], ["O", 0.7569, 0.3753, 0.5957], ["Hf", 0.8823, 0.9315, 0.7136], ["O", 0.5453, 0.5483, 0.5672], ["O", 0.8504, 0.8026, 0.8615], ["Hf", 0.38, 0.9526, 0.7662], ["Hf", 0.4831, 0.3038, 0.9082], ["O", 0.9661, 0.7503, 0.7035], ["Hf", 0.2538, 0.4965, 0.5067], ["O", 0.2544, 0.3096, 0.4875], ["Hf", 0.1485, 0.7961, 0.71], ["Hf", 0.8408, 0.7605, 0.5475], ["Hf", 0.3922, 0.9527, 0.6442], ["Hf", 0.861, 0.6129, 0.718], ["O", 0.5031, 0.2942, 0.729], ["O", 0.6864, 0.1201, 0.5734], ["O", 0.5132, 0.5733, 0.7201], ["O", 0.3057, 0.4923, 0.7591], ["Hf", 0.8077, 0.9536, 0.8991], ["O", 0.1216, 0.7999, 0.8568], ["O", 0.6932, 0.9947, 0.8518], ["O", 0.3127, 0.7498, 0.8989], ["O", 0.4542, 0.6422, 0.8342], ["O", 0.7872, 0.93, 0.5611], ["O", 0.4244, 0.5016, 0.4837], ["La", 0.3029, 0.186, 0.558], ["Hf", 0.622, 0.1585, 0.8307], ["Hf", 0.0498, 0.4179, 0.8471], ["O", 0.949, 0.895, 0.7805], ["O", 0.0284, 0.3297, 0.9054], ["Hf", 0.2782, 0.916, 0.8651], ["O", 0.1277, 0.7115, 0.7731], ["O", 0.3148, 0.2405, 0.91], ["Hf", 0.1512, 0.6584, 0.9036], ["O", 0.3918, 0.3654, 0.9816], ["O", 0.2074, 0.9552, 0.739], ["O", 0.8205, 0.5777, 0.5583], ["O", 0.6372, 0.722, 0.8935], ["O", 0.1379, 0.0323, 0.8768], ["Hf", 0.7927, 0.4443, 0.8041], ["O", 0.4672, 0.2867, 0.5862], ["Hf", 0.331, 0.5688, 0.6965], ["O", 0.4249, 0.0215, 0.7059], ["O", 0.4699, 0.9119, 0.5862], ["Hf", 0.667, 0.9385, 0.6132]]}, "definitions": "The barrier for holes is the channel's valence edge less the insulator's, and that for electrons is the insulator's conduction edge less the channel's. By our own rule, the glass's valence edge passes over one filled level for every 20 anions, which in oxides usually puts it 0.2 to 0.7 eV under the highest, and with nitrogen can put it further. Its conduction edge passes over up to as many empty levels that are spread over fewer than ten atoms.", "run_times": ["r²SCAN and HSE06 on the channel's crystal in our DFT code (8 atoms): 120 s on 16 vCPUs (Intel Xeon).", "melt, quench and vibrations of the glass with PET-MAD, 6 runs (87 atoms): 775 to 842 s each on 4 vCPUs (Intel Xeon).", "r²SCAN relaxation of the glass in our DFT code, 6 runs (87 atoms): 113 to 552 s each on 16 vCPUs (AMD EPYC, Intel Xeon).", "levels of the glass in our DFT code, once with HSE06 and twice with dielectric-dependent PBE0, 6 runs (87 atoms): 281 to 565 s each on 16 vCPUs (AMD EPYC).", "melt and quench of the insulator on the channel with PET-MAD, 10 runs (220 atoms): 665 to 1,392 s each on 16 vCPUs (AMD EPYC, Intel Xeon).", "r²SCAN relaxation of the stack in our DFT code, 10 runs (220 atoms): 301 to 466 s each on 16 vCPUs (AMD EPYC, Intel Xeon)."]}